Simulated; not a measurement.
{"formula": "Gd2Te3", "space_group": "Pnma", "property": "relaxed structure and formation energy", "method": {"name": "r²SCAN+rVV10", "program": "dft"}, "notes": ["A learned potential took the relaxation's first steps, and DFT finished it. No distortion of lower symmetry was looked for, except any that an order of spins or orbitals brings, so the crystal may be unstable against one.", "The values with spin–orbit coupling rest on a further run, with no atom moved and the spins started along c. All the others leave it out.", "The hull is built from a list of measured and predicted phases of these elements, in the same method. Most of those were relaxed by a learned potential and then loosely by DFT, which in a few left the potential's cell as it was.", "A label such as Gd1 counts that element's sites, in the structure's order.", "The formation energy is relative to ferromagnetic hcp Gd and trigonal Te.", "Its band edges weren't searched for again with spin–orbit coupling, so its gap with that may be too wide. Its two gaps alone don't show whether spin–orbit coupling has inverted the bands.", "With spin–orbit coupling a gap in r²SCAN+rVV10 is usually too narrow, unless the bands are inverted, so it needn't be nearer the real one than the gap without.", "r²SCAN+rVV10 can choose the wrong magnetic order, or give one to a crystal that really has none."], "caution": "Some of these results are doubtful; see the notes after them.", "values": {"formation_energy_eV_per_atom": -1.648, "energy_above_hull_meV_per_atom": 0, "cohesive_energy_eV_per_atom": 4.87, "band_gap_eV": 0.27, "gap_is_direct": true, "least_direct_gap_eV": 0.27, "density_g_per_cm3": 7.53, "volume_Å3_per_atom": 30.75, "magnetic_order": "antiferromagnetic", "kind_of_order_is_decided_in_this_method": false, "net_moment_μB_per_formula_unit": 0.0, "formation_energy_with_spin_orbit_eV_per_atom": -1.64, "band_gap_with_spin_orbit_eV": 0.12, "dimensions_of_bonding": 3, "is_polar": false, "nearest_neighbours_Å": {"Gd–Te": 3.12}, "neighbours": {"Gd1": "7 Te (5 at 3.12, 1 at 3.14 and 1 at 3.21 Å)", "Gd2": "8 Te (7 at 3.18 to 3.24 and 1 at 3.72 Å)", "Te1": "5 Gd (2 at 3.12, 1 at 3.14 and 2 at 3.18 Å)", "Te2": "5 Gd (4 at 3.12 to 3.21 and 1 at 3.72 Å)", "Te3": "5 Gd (2 at 3.12, 2 at 3.18 and 1 at 3.24 Å)"}, "lowest_mixture_of_other_formulas": [{"formula": "Gd3Te4", "space_group": "I-43d", "share_of_atoms": 0.7, "formation_energy_eV_per_atom": -1.58, "structure_is_by_analogy": true}, {"formula": "GdTe2", "space_group": "P4/nmm", "share_of_atoms": 0.3, "formation_energy_eV_per_atom": -1.39, "structure_is_from": "the Materials Project"}], "energy_above_that_mixture_meV_per_atom": -124}, "measured": ["Measured: density 7.7 g/cm³ (orthorhombic, 298 K)."], "structure": {"cell": {"a": 12.03, "b": 4.312, "c": 11.856}, "sites": [["Gd", "4c", 0.0167, 0.25, 0.1877], ["Gd", "4c", 0.1954, 0.25, 0.4987], ["Te", "4c", 0.1184, 0.25, 0.9434], ["Te", "4c", 0.276, 0.25, 0.1961], ["Te", "4c", 0.4564, 0.25, 0.8758]], "relaxed_in": "r²SCAN+rVV10", "before_relaxation": {"source": "a calculated one from the Materials Project", "space_group": "Pnma", "cell": {"a": 12.072, "b": 4.342, "c": 11.946}, "sites": [["Gd", "4c", 0.0158, 0.25, 0.1879], ["Gd", "4c", 0.1949, 0.25, 0.4991], ["Te", "4c", 0.1183, 0.25, 0.9435], ["Te", "4c", 0.276, 0.25, 0.1947], ["Te", "4c", 0.4562, 0.25, 0.8755]]}}, "notes_on_the_results": {"notes": ["Through its 7 Te, Gd1 shares faces with 2 Gd, edges with 8 Gd, and corners with 6 Gd. Through its 8 Te, Gd2 shares faces with 4 Gd, edges with 6 Gd, and corners with 8 Gd.", "Another structure of this formula, one built by analogy with a form of Tb₂Te₃, in space group Fddd, lies 8 meV per atom above the crystal.", "The relaxed crystal is itself among the listed phases, one from the Materials Project, and the Materials Project or the COD lists a sample in its space group.", "The magnetic order is undecided, since the lowest states are too close to rank with confidence.", "The gap depends on the order: in r²SCAN+rVV10 and on the same k-points, another state, with a net moment of 3.5 μB per formula unit, has a gap that is 0.08 eV narrower.", "The band gap is direct, at Γ.", "In r²SCAN+rVV10, a gap as narrow as this crystal's is often half the real one, or less."], "on_the_method": {"known_error": "On compounds with a large volume per atom in our tests, it missed measured formation enthalpies by 0.06 eV per atom and volumes by 1.7% on average. Its competing phases and elements may have used any of our builds. Put on one zero, their energies agreed within 0.13 meV per atom in nine of ten, but about one magnetic run in fifty ended in another state."}}, "run_times": {"relaxation_and_ground_state": ["r²SCAN+rVV10 single point (20 atoms, 20 k-points, spin-polarised): 50 s on 4 vCPUs (AMD EPYC).", "r²SCAN+rVV10 single point, 53 runs (spin-polarised): from 16 s (20 atoms, 84 k-points, light settings) to 58 s (20 atoms, 84 k-points) on 16 vCPUs, summing to 36 min.", "r²SCAN+rVV10 relaxation (20 atoms, 84 k-points, spin-polarised, 6 steps): 67 s on 16 vCPUs (AMD EPYC).", "r²SCAN+rVV10 single point with band energies, 3 runs (20 atoms, spin-polarised): from 31 s (20 k-points, bands at 13 k-points) to 1.8 min (84 k-points, bands at 77 k-points) on 16 vCPUs (AMD EPYC), summing to 3.1 min.", "r²SCAN+rVV10+SOC single point with band energies (20 atoms, 20 k-points, bands at 13 k-points): 1.7 min on 16 vCPUs (AMD EPYC).", "Together these used 11 vCPU-hours."]}}